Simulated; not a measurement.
{"material": "amorphous SiO₂/largely crystalline HfO₂ with an oxide layer of 50% B and 50% La", "family": "dipole layers between amorphous silica and largely crystalline hafnia", "design": {"dopant": "B", "codopant": "La", "share": 50}, "added_cations_1e14_per_cm2": {"B": 3.63, "La": 3.63}, "method": "Learned potentials made this structure. NEP89 quenched the two films, and PET-MAD relaxed them, and then, with every mass set to 25 u, melted the middle of the stack at 5000 K, held it at 3200 K for 4.5 ps, cooled it to 1400 K in 9 ps and then to 100 K, and relaxed it. r²SCAN at 500 eV (PAW, Γ point, dipole correction) then relaxed it for up to 12 steps, towards 0.12 eV/Å. Atoms tagged 0 stayed where the potentials put them, and those tagged 2 moved as one body. The undoped stacks' and crystalline oxides' values were calculated beforehand in the DFT code, with the same PAW files. A threshold shift is the vacuum step of a blank, which is the same stack with a layer of HfO₂, less this stack's.", "check_against_measurements": "This method missed its check: for six elements, differences between mean shifts were 0.32 V off, where 0.25 was allowed and predicting no change gives 0.44. That supports a large change's direction, and not its size. The other quantities are unchecked.", "limits": "There is no silicon channel, gate metal or fixed charge, and the layer was put at the interface by hand. The potentials have no explicit long-range electrostatics. PET-MAD's energies favour large dipoles more than r²SCAN's do, so it probably exaggerates differences between layers. The slab's free faces can set its gap. The melt's height is fixed by an assumed volume for each oxide, which the added thickness mostly repeats.", "note": "This is one small glass. Its step scatters from glass to glass by 0.6 to 1.2 V, depending on the layer, so only the mean of many is a prediction. A state's shares are as the DFT code divides it among the atoms, and another division would give other shares.", "zero_of_the_shifts": "The blank only adds HfO₂ to HfO₂, which should shift nothing, yet its vacuum step lies 0.26 ± 0.05 V from that of the stack with no layer, for an unknown cause. So the zero of these shifts is unsure by about that much, and those from the blank were mostly more negative than the measured ones.", "threshold_shift_of_all_cells_V": {"mean": -0.439, "standard_error": 0.071, "cells": 127, "mean_from_the_stack_with_no_layer": -0.179}, "r2SCAN": {"vacuum_step_hafnia_less_silica_eV": -1.296, "slab_gap_eV": 4.41, "highest_filled_state_shares": {"Si": 0.01, "O": 0.95, "Hf": 0.02, "La": 0.03, "B": 0.0}, "lowest_empty_state_shares": {"Si": 0.01, "O": 0.31, "Hf": 0.3, "La": 0.38, "B": 0.0}, "threshold_shift_V": -0.23, "largest_force_left_eV_per_angstrom": 0.119, "dopants": {"B": {"effective_coordination_number": 2.99, "oxygen_bond_angstrom": 1.369, "share_of_its_oxygens_on_Si": 0.55, "share_of_its_oxygens_on_Hf": 0.18}, "La": {"effective_coordination_number": 5.67, "oxygen_bond_angstrom": 2.463, "share_of_its_oxygens_on_Si": 0.5, "share_of_its_oxygens_on_Hf": 0.59}}, "Si_O_Si_bridges": 40, "oxygens_on_one_Si": 16, "O_O_bonds": 0}, "structure_from_the_learned_potentials": {"cell_angstrom": [10.5, 10.5, 29.0], "elements": "Si Si O O Si O Si O Si Si O O O O O O Si O O Si O O Si O O O O O Si O O O O Si O O Si Si O O Si O Si Si O O Si Si O O O O O O Si O O O O O O O Si O O Si O Si Si O O Si O O O Hf Hf O Hf Hf O Hf Hf O O O O O O Hf O O O O O O O O O Hf Hf O O O Hf Hf O O O Hf O O O O Hf O Hf O O Hf Hf O Hf Hf Hf Hf O O O O O Hf O Hf O O O O O Hf O O O Hf La O O O B O B O O B O O O O O La La B O La", "tags": "10101111000111100010000110110000000110011110001110101001110001100001000111221222111212212211122122212112111212222121112212112121112222112121112211111111111111111111", "positions_angstrom": [[0.941, 4.381, 14.157], [3.743, 7.962, 6.118], [5.848, 7.826, 17.789], [6.683, 7.696, 8.014], [7.292, 7.969, 17.049], [1.25, 7.784, 9.48], [5.77, 9.589, 12.091], [2.726, 5.629, 9.179], [7.82, 4.75, 7.172], [2.595, 2.684, 7.448], [5.491, 1.182, 6.285], [4.24, 9.642, 12.612], [10.263, 4.252, 15.295], [6.892, 10.396, 12.926], [5.843, 9.892, 10.489], [7.615, 5.301, 8.69], [2.109, 6.927, 8.428], [10.08, 1.79, 8.284], [6.305, 6.518, 10.489], [6.416, 6.373, 8.898], [4.412, 10.348, 8.247], [3.906, 3.559, 7.767], [4.159, 0.345, 6.711], [2.31, 8.291, 13.936], [6.295, 8.074, 12.428], [9.396, 4.462, 7.008], [3.723, 2.76, 12.54], [4.269, 1.417, 10.418], [6.806, 7.455, 6.402], [1.114, 6.364, 7.296], [6.284, 1.548, 8.781], [2.072, 2.208, 8.884], [2.573, 7.153, 5.266], [4.028, 4.717, 8.888], [5.128, 5.672, 8.235], [0.3, 3.736, 12.802], [10.458, 8.785, 9.355], [6.64, 1.864, 7.216], [7.368, 5.939, 6.146], [10.072, 1.103, 13.033], [10.076, 2.441, 12.101], [1.373, 5.983, 13.956], [3.313, 9.637, 13.956], [9.496, 8.738, 6.474], [3.752, 9.564, 5.818], [1.523, 3.654, 6.775], [4.67, 2.761, 11.218], [0.724, 1.394, 9.345], [4.416, 4.078, 10.324], [0.493, 5.216, 5.079], [8.079, 6.304, 12.699], [6.892, 3.44, 6.939], [8.556, 2.781, 11.685], [9.544, 8.254, 8.035], [1.056, 6.641, 5.704], [9.561, 8.727, 10.682], [0.705, 10.266, 9.292], [0.408, 2.002, 10.801], [3.296, 7.754, 7.683], [2.926, 1.389, 6.557], [8.011, 1.134, 6.818], [5.679, 5.483, 12.89], [3.207, 2.154, 13.94], [10.473, 7.84, 5.521], [5.292, 7.533, 5.786], [9.605, 1.288, 6.79], [10.063, 10.273, 6.409], [5.228, 0.518, 9.475], [0.107, 3.94, 6.07], [7.954, 8.522, 5.932], [10.096, 2.412, 5.682], [6.619, 6.522, 12.06], [0.572, 2.371, 20.355], [2.218, 3.37, 14.532], [1.925, 4.104, 22.104], [8.645, 0.603, 23.486], [3.956, 3.828, 16.43], [4.643, 7.609, 21.911], [3.398, 0.605, 23.496], [6.059, 2.354, 22.386], [4.31, 9.768, 15.242], [4.991, 7.599, 19.545], [9.545, 4.305, 19.781], [9.896, 4.107, 21.9], [5.563, 0.999, 17.806], [9.895, 0.606, 21.904], [4.694, 2.358, 23.862], [7.774, 2.464, 16.291], [4.644, 0.609, 21.908], [0.812, 5.855, 22.386], [7.597, 6.663, 16.11], [8.408, 8.18, 18.249], [8.529, 3.9, 17.99], [9.893, 7.606, 21.901], [1.924, 7.607, 22.106], [2.56, 0.642, 13.849], [9.942, 2.358, 23.86], [7.502, 9.356, 23.91], [7.502, 5.851, 23.915], [4.805, 0.58, 19.704], [6.059, 9.355, 22.388], [0.284, 1.444, 18.044], [0.514, 4.087, 18.152], [2.252, 2.355, 23.921], [9.708, 7.491, 19.657], [9.695, 0.878, 19.789], [5.6, 5.788, 20.197], [2.253, 9.356, 23.921], [5.758, 9.368, 20.277], [3.397, 7.605, 23.498], [7.174, 0.605, 22.094], [4.644, 4.112, 21.91], [1.924, 0.605, 22.108], [10.387, 9.456, 19.983], [0.811, 2.355, 22.39], [3.193, 7.178, 19.028], [3.404, 0.215, 16.858], [0.61, 5.871, 20.168], [9.943, 9.351, 23.86], [8.648, 7.602, 23.487], [7.188, 2.328, 18.365], [7.501, 2.353, 23.909], [1.878, 2.64, 18.867], [1.8, 6.017, 18.305], [0.81, 9.354, 22.389], [9.821, 2.864, 16.763], [7.174, 4.105, 22.096], [3.454, 10.074, 18.709], [5.965, 2.371, 20.157], [8.336, 0.669, 18.325], [7.171, 7.603, 22.102], [3.397, 4.105, 23.497], [9.943, 5.852, 23.857], [8.647, 4.102, 23.485], [8.494, 2.529, 20.063], [0.378, 7.377, 17.978], [4.694, 5.856, 23.872], [1.769, 9.9, 16.43], [2.251, 5.856, 23.917], [4.69, 3.993, 19.814], [3.473, 2.138, 19.957], [9.973, 9.717, 14.428], [4.696, 9.358, 23.867], [6.057, 5.853, 22.393], [7.627, 4.832, 14.897], [2.687, 5.278, 16.635], [7.282, 2.758, 13.705], [5.046, 4.858, 15.017], [7.346, 2.719, 12.361], [2.885, 4.416, 19.154], [4.744, 5.574, 13.907], [2.835, 2.195, 17.132], [3.701, 6.415, 13.739], [10.091, 0.574, 14.304], [5.374, 3.792, 17.864], [4.373, 2.118, 15.079], [6.23, 2.695, 11.564], [8.505, 5.914, 19.939], [10.086, 1.326, 15.431], [8.823, 8.67, 12.733], [10.113, 9.578, 16.903], [2.437, 6.897, 13.918], [7.534, 9.283, 16.08], [6.607, 0.747, 15.202]]}, "structure_after_r2SCAN": {"cell_angstrom": [10.5, 10.5, 29.0], "elements": "Si Si O O Si O Si O Si Si O O O O O O Si O O Si O O Si O O O O O Si O O O O Si O O Si Si O O Si O Si Si O O Si Si O O O O O O Si O O O O O O O Si O O Si O Si Si O O Si O O O Hf Hf O Hf Hf O Hf Hf O O O O O O Hf O O O O O O O O O Hf Hf O O O Hf Hf O O O Hf O O O O Hf O Hf O O Hf Hf O Hf Hf Hf Hf O O O O O Hf O Hf O O O O O Hf O O O Hf La O O O B O B O O B O O O O O La La B O La", "tags": "10101111000111100010000110110000000110011110001110101001110001100001000111221222111212212211122122212112111212222121112212112121112222112121112211111111111111111111", "positions_angstrom": [[0.888, 4.57, 14.032], [3.743, 7.962, 6.118], [5.756, 8.146, 17.719], [6.683, 7.696, 8.014], [7.197, 8.264, 16.965], [1.25, 7.794, 9.469], [5.722, 9.694, 12.083], [2.723, 5.627, 9.172], [7.82, 4.75, 7.172], [2.595, 2.684, 7.448], [5.491, 1.182, 6.285], [4.191, 9.77, 12.584], [10.211, 4.482, 15.167], [6.821, 10.541, 12.907], [5.825, 9.932, 10.477], [7.615, 5.301, 8.69], [2.109, 6.927, 8.428], [10.08, 1.79, 8.284], [6.318, 6.574, 10.48], [6.416, 6.373, 8.898], [4.412, 10.348, 8.247], [3.906, 3.559, 7.767], [4.159, 0.345, 6.711], [2.292, 8.442, 13.91], [6.264, 8.191, 12.412], [9.396, 4.462, 7.008], [3.746, 2.859, 12.529], [4.252, 1.457, 10.407], [6.806, 7.455, 6.402], [1.114, 6.364, 7.296], [6.284, 1.548, 8.781], [2.072, 2.208, 8.884], [2.573, 7.153, 5.266], [4.028, 4.717, 8.888], [5.128, 5.672, 8.235], [0.295, 3.893, 12.675], [10.463, 8.798, 9.35], [6.64, 1.864, 7.216], [7.368, 5.939, 6.146], [10.012, 1.283, 13.0], [10.057, 2.584, 12.024], [1.356, 6.15, 13.829], [3.262, 9.806, 13.928], [9.496, 8.738, 6.474], [3.752, 9.564, 5.818], [1.523, 3.654, 6.775], [4.672, 2.799, 11.202], [0.727, 1.399, 9.339], [4.42, 4.116, 10.323], [0.493, 5.216, 5.079], [8.094, 6.49, 12.701], [6.892, 3.44, 6.939], [8.547, 2.931, 11.583], [9.544, 8.254, 8.035], [1.056, 6.641, 5.704], [9.559, 8.784, 10.671], [0.723, 10.274, 9.276], [0.399, 2.043, 10.772], [3.296, 7.754, 7.683], [2.926, 1.389, 6.557], [8.011, 1.134, 6.818], [5.709, 5.619, 12.882], [3.136, 2.313, 13.907], [10.473, 7.84, 5.521], [5.292, 7.533, 5.786], [9.605, 1.288, 6.79], [10.063, 10.273, 6.409], [5.208, 0.547, 9.471], [0.107, 3.94, 6.07], [7.954, 8.522, 5.932], [10.096, 2.412, 5.682], [6.639, 6.657, 12.041], [0.417, 2.755, 20.274], [2.159, 3.561, 14.444], [1.773, 4.489, 22.021], [8.492, 0.988, 23.403], [3.817, 4.107, 16.385], [4.491, 7.993, 21.828], [3.246, 0.99, 23.412], [5.907, 2.739, 22.302], [4.255, 9.986, 15.204], [4.864, 7.976, 19.465], [9.427, 4.662, 19.678], [9.743, 4.492, 21.817], [5.435, 1.36, 17.722], [9.742, 0.99, 21.821], [4.542, 2.743, 23.779], [7.704, 2.746, 16.221], [4.492, 0.993, 21.825], [0.659, 6.24, 22.303], [7.486, 6.957, 16.032], [8.313, 8.491, 18.16], [8.427, 4.241, 17.874], [9.74, 7.991, 21.818], [1.772, 7.992, 22.023], [2.494, 0.804, 13.778], [9.79, 2.742, 23.777], [7.35, 9.741, 23.827], [7.349, 6.236, 23.832], [4.673, 0.954, 19.621], [5.906, 9.74, 22.305], [0.138, 1.764, 17.999], [0.406, 4.419, 18.046], [2.099, 2.74, 23.838], [9.607, 7.839, 19.578], [9.537, 1.237, 19.723], [5.455, 6.169, 20.116], [2.1, 9.74, 23.837], [5.629, 9.749, 20.197], [3.244, 7.99, 23.414], [7.021, 0.99, 22.011], [4.492, 4.497, 21.827], [1.772, 0.99, 22.024], [10.258, 9.818, 19.897], [0.659, 2.739, 22.306], [3.084, 7.521, 18.91], [3.332, 0.548, 16.76], [0.494, 6.226, 20.064], [9.791, 9.736, 23.777], [8.495, 7.986, 23.404], [7.068, 2.679, 18.288], [7.348, 2.737, 23.826], [1.751, 2.983, 18.811], [1.696, 6.355, 18.196], [0.658, 9.739, 22.306], [9.741, 3.15, 16.681], [7.022, 4.49, 22.012], [3.342, 10.437, 18.63], [5.835, 2.75, 20.078], [8.159, 0.988, 18.308], [7.018, 7.988, 22.019], [3.244, 4.49, 23.414], [9.79, 6.237, 23.774], [8.495, 4.487, 23.402], [8.355, 2.91, 19.974], [0.284, 7.73, 17.895], [4.541, 6.24, 23.789], [1.709, 10.222, 16.336], [2.098, 6.24, 23.834], [4.558, 4.369, 19.734], [3.348, 2.516, 19.893], [9.903, 9.946, 14.436], [4.543, 9.742, 23.783], [5.904, 6.237, 22.31], [7.534, 5.07, 14.878], [2.581, 5.585, 16.531], [7.303, 2.976, 13.627], [4.948, 5.021, 14.953], [7.355, 2.866, 12.287], [2.748, 4.764, 19.079], [4.706, 5.732, 13.826], [2.666, 2.508, 17.071], [3.682, 6.574, 13.597], [10.034, 0.8, 14.282], [5.245, 4.137, 17.793], [4.247, 2.274, 15.104], [6.231, 2.724, 11.521], [8.398, 6.271, 19.862], [10.036, 1.594, 15.379], [8.787, 8.876, 12.721], [10.055, 9.897, 16.889], [2.424, 7.054, 13.822], [7.442, 9.583, 16.012], [6.538, 1.013, 15.134]]}, "run_times": ["melt and quench of 2 cells with the learned potential PET-MAD, 64 runs (164 atoms): 2,577 to 6,967 s each on 4 vCPUs (AMD EPYC, Intel Xeon).", "r²SCAN relaxation, 128 runs (164 atoms): 108 to 1,309 s each on 16 vCPUs (AMD EPYC, Intel Xeon).", "HSE06 single point, 4 runs (164 atoms): 462 to 639 s each on 16 vCPUs (AMD EPYC)."]}